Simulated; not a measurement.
{"formula": "MgPd2PtO6", "space_group": "Cmmm", "property": "point defect", "of": {"defect": "Sm on Pd's site"}, "method": {"name": "r²SCAN supercell at one k-point, searched from several starting structures in PBEsol, corrected for its size, and set against HSE06's band edges, with the 4f electrons of Sm held in the core, as many as Sm³⁺ has", "program": "VASP 6.6.1, with our DFT code for the band edges and the permittivity, and pydefect 0.10.1 for the correction", "known_error": "This sort of defect wasn't checked systematically, but donors' levels deeper than 0.1 eV were 0.4 eV from measured ones on average, and anion vacancies' 0.6 eV; any level at which the 4f shell of Sm gains or loses an electron is missing, and so is any charge that needs one; formation energies were 0.5 eV off for Schottky and Frenkel pairs, nearly all in halides, and a like calculation of neutral oxygen vacancies was 0.8 eV off; those tests had no host whose gap r²SCAN closes."}, "notes": ["Charges from +1 to −1 were calculated, in a supercell of 80 atoms whose images lie 9.5 Å apart. There, at one mean-value k-point, away from Γ, VASP relaxed eight defect structures with PBEsol, and then, with r²SCAN, the best at each charge that the defect held. A relaxation stops, often at its first step in the second functional, once it is predicted to gain under 4 meV more in the first or 8 meV in the second, and that gain is counted. One that runs out of steps may have up to 50 meV left. The size correction (after Kumagai and Oba) uses a static permittivity of 18 to 28 by axis, from our DFT code's perturbation theory with r²SCAN. That functional gives this crystal a direct gap of only 0.07 eV, so the permittivity is a rough one, from a coarse k-mesh that avoids the points of high symmetry."], "caution": "Some of these results are doubtful; see the notes after them.", "values": {"host_band_gap_eV": 0.49, "stable_charges": [0, -1], "transition_levels": [{"charges": "0/-1", "above_valence_band_eV": 0.01, "below_conduction_band_eV": 0.48, "kind": "shallow acceptor"}], "formation_energy_with_fermi_level_at_valence_band_top_eV": {"0": 2.31, "-1": 2.33}, "formation_energy_with_fermi_level_in_mid_gap_eV": 2.08, "growth_for_these_energies": {"chemical_potentials_from_elements_at_0_K_eV": {"Sm": -9.1, "Pd": -0.66}, "in_equilibrium_with": ["the phases into which the crystal would decompose, in its place", "solid MgPd₃O₆ (structure by analogy)", "solid MgPdPt₂O₆ from OQMD", "solid PdO from the Materials Project", "solid Mg₆PdO₈ (structure by analogy)", "solid Sm₂Pt₂O₇ from the Materials Project"]}}, "structure": {"cell": {"a": 7.094, "b": 9.887, "c": 3.153}, "sites": [["Mg", "2a", 0, 0, 0], ["Pd", "4f", 0.25, 0.25, 0.5], ["Pt", "2b", 0.5, 0, 0], ["O", "4j", 0, 0.149, 0.5], ["O", "8p", 0.2101, 0.3737, 0]], "relaxed_in": "r²SCAN", "starting_structure": "a calculated one from the Open Quantum Materials Database"}, "ground_state": {"method": "r²SCAN", "program": "our DFT code", "energy_above_hull_meV_per_atom": 39, "magnetic_order": "none"}, "notes_on_the_results": {"notes": ["Aligned by the mean electrostatic potential, HSE06's valence-band top lies 0.32 eV below r²SCAN's, and its conduction-band bottom 0.16 eV above r²SCAN's, whose gap is 0.01 eV with the supercell's settings. Since its bands meet or nearly do, r²SCAN's edges needn't be the same states as HSE06's, so whatever rests on them is rough. Spin–orbit coupling is left out, and may narrow that gap by up to a few tenths of an eV. Unless it is said below, a deep level stays put while those edges move, so its depth changes by that edge's shift.", "The level (0/−1) is shallow: no deeper state of its hole was found by a search that began in PBEsol, and a hydrogen-like model with a calculated band mass of 0.37 free-electron masses binds it by roughly 0.011 eV.", "At a charge of −1, it has 6 O at 2.24 to 2.31 Å, where Pd had 6 O at 2.02 Å, and lies 0.3 Å off the site.", "By these energies the crystal can't form from O₂ at 1000 K and 1 bar (−1.10 eV for O), so, of the growths that its competing phases allow, the one that needs the least of that gas is taken, whether or not it is the best. These energies put the crystal 39 meV per atom above its competing phases of other formulas, so it is taken as level with them, which narrows the chemical potentials' range or fixes them.", "The 4f electrons of Sm are held in the core, so any band edge, level or trapping that they would bring is left out. This method can miss carriers that trap themselves on low-spin Co in its oxides, so it may miss one on Pd and Pt here, and a shallow level may in truth be deep.", "With the Fermi level at the valence-band top, the formation energy is 3.72 eV at a charge of +1. By these runs that charge is never stable, and in a larger cell the defect may not keep it.", "With so narrow a gap in r²SCAN the bands are far from parabolic, so the band mass is rough, and so is a shallow level's depth. Only the nearest neighbours are listed, so longer bonds may be left out.", "The remaining notes are on the crystal's structure and ground state.", "In r²SCAN, a gap as narrow as this crystal's is often half the real one, or less.", "Spin–orbit coupling takes the ground state's density of states at the Fermi level from 0.00 to 0.06 per eV per atom."]}, "run_times": {"this_property": ["Our DFT code, r²SCAN single point, 2 runs (10 atoms): 8 s (105 k-points) and 12 s (360 k-points) on 4 vCPUs (AMD EPYC).", "Our DFT code, HSE06 single point with band energies, 2 runs (10 atoms, 150 k-points, bands at 4 k-points): 76 to 77 s each on 16 vCPUs (AMD EPYC).", "Our DFT code, HSE06 single point (10 atoms, 150 k-points): 38 s on 16 vCPUs (AMD EPYC).", "Our DFT code, r²SCAN single point with band energies (10 atoms, 189 k-points, bands at 4 k-points): 9 s on 4 vCPUs (AMD EPYC).", "Our DFT code, r²SCAN DFPT permittivity and Born charges with their ground state (10 atoms, 105 k-points): 1.7 min on 16 vCPUs (AMD EPYC).", "Our DFT code, r²SCAN DFPT Γ-point phonons with their ground state (10 atoms, 105 k-points): 9.4 min on 16 vCPUs (AMD EPYC).", "pydefect, finite-size charge corrections, 8 runs: 2 s each on 4 vCPUs (Intel Xeon), summing to 16 s.", "Its runs, timed or not, include those on the perfect crystal, and any on an element, but not those behind its hull of competing phases."]}}